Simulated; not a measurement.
{"material": "P6/mmm ThNi₂(10-11) on C2/m TaAs₂(100)", "family": "joints between two conductors", "design": {"substrate": "TaAs2", "film": "ThNi2", "fit": 1}, "method": "One abrupt interface between two stoichiometric slabs in vacuum, at 0 K, with the film strained to the substrate. Indices are on the axes of each space group's standard setting. Each crystal was relaxed beforehand in r²SCAN+rVV10 in VASP. The learned potential PET-MAD ranked its faces and endings, and with D3 chose the arrangement, and but for magnetic metals and some other magnets set the film's thinning and inner displacements and each slab's far face, which DFT holds as they are. r²SCAN+rVV10 in our DFT code (PAW, 480 eV, dipole correction) relaxed up to 6 Å on each side of the interface, and the same atoms of each slab alone, for up to three pairs of endings. The values are those of the pair with the highest work of separation less the cost of its two cuts, which is the potential's less what the bare slabs gain in DFT.", "check_against_measurements": {"summary": "The works were compared with published values for 30 pairs. The 6 pairs of solid elements, whose values rest on estimated surface energies, were 0.27 J/m² off (root mean square), but the 24 of a metal on a carbide, nitride or boride, mostly measured as liquid drops and then raised by 28% (the median by which the solid metals' calculated surface energies exceed their liquids' measured surface tensions), were 1.3 J/m² too high on average, and their differences hardly beat predicting none (1.15 against 1.26 J/m²). The work functions of 41 faces, nearly all of elements, were 0.31 eV off, and 0.11 eV too low on average. Works between other compounds, and the distance, are unchecked. About a fifth of the library was added after this comparison: most of its magnets, ordered alloys and semimetals, every crystal of over 24 atoms, and those with Pr, Nd or a noble gas.", "properties": {"work of separation": {"bar": "missed, with an error in a change of 1.18 J/m², against a bar of 0.45 and 1.44 for predicting no change", "least_change_taken_as_resolved": "1.45 J/m²"}, "contact potential": {"bar": "missed, with an error in a change of 0.41 eV, against a bar of 0.30 and 0.82 for predicting no change", "least_change_taken_as_resolved": "0.45 eV"}}}, "warnings": ["Nothing tests how far the two crystals would react in time, or whether this interface could be grown. Other faces, endings or oxygen contents can give very different values."], "caution": "Some of these results are doubtful; see the notes after them.", "substrate": {"formula": "TaAs2", "space_group": "C2/m", "lattice_lengths_A": [9.348, 3.406, 7.78], "face": "(100)", "cells_in_the_ending": 1, "outer_planes_before_relaxing": "As, TaAs at 0.4 Å, TaAs at 2.1 Å, As at 2.5 Å", "on_the_relaxed_bare_face": "each element's outermost atom lies at a depth of 0.0 Å for As and 0.7 Å for Ta", "bare_work_function_eV": 4.97}, "film": {"formula": "ThNi2", "space_group": "P6/mmm", "lattice_lengths_A": [4.066, 4.066, 3.759], "face": "(10-11)", "cells_in_the_ending": 1, "outer_planes_before_relaxing": "Ni, Th at 0.4 Å, Ni at 0.9 Å, Ni at 2.6 Å", "on_the_relaxed_bare_face": "each element's outermost atom lies at a depth of 0.0 Å for Th and 0.0 Å for Ni", "note": "The lattice lengths are the unstrained crystal's, and the bare levels the strained film's.", "bare_work_function_eV": 3.28}, "fit": "4 cells of ThNi₂(10-11) on 3 of TaAs₂(100), with [1-210] along [001], in 79.5 Å² and 114 atoms; the film is strained by −0.8% and −4.3% in the plane and +4.4% along its normal", "values": {"work_of_separation_J_per_m2": 2.89, "shortest_distance_across_A": 2.27, "contact_potential_eV": -1.7}, "standard_errors": {}, "definitions": {"work_of_separation_J_per_m2": "The energy to part the interface into two relaxed slabs, with the film still strained.", "shortest_distance_across_A": "The shortest distance between an atom of the substrate and one of the film.", "contact_potential_eV": "The film's work function less the substrate's, on the bare faces that join."}, "search": ["the learned potential PET-MAD, with D3's dispersion, relaxed 32 placings, and has a work of separation of 3.09 J/m² for this one", "TaAs₂ ends, before relaxing and in one cell of its face, in As, TaAs at 0.4 Å, TaAs at 2.1 Å, As at 2.5 Å", "ThNi₂ ends, before relaxing and in one cell of its face, in Ni, Th at 0.4 Å, Ni at 0.9 Å, Ni at 2.6 Å"], "other_endings": [], "bonding": "shortest distance across 2.27 Å (Ni–As, the film's atom first); contacts within 1.17 times their covalent radii and 0.7 Å of both atoms' shortest: Ni–As 13.8 per nm² at 2.27–2.56 Å, Ni–Ta 10.1 per nm² at 2.66–3.03 Å, Th–As 6.3 per nm² at 2.90–3.06 Å, Th–Ta 1.3 per nm² at 3.34 Å", "structure": {"cell_A": [[0.0, 7.78, 0.0], [-10.218, 0.0, 0.0], [0.0, 0.0, 38.4]], "symbols": "As As Ta Ta As As As As Ta Ta As As As As Ta Ta As As As As Ta Ta As As As As Ta Ta As As As As Ta Ta As As As As Ta Ta As As As As Ta Ta As As As As Ta Ta As As Ni Th Ni Ni Th Ni Ni Th Ni Ni Th Ni Ni Th Ni Ni Th Ni Ni Th Ni Ni Th Ni Ni Th Ni Ni Th Ni Ni Th Ni Ni Th Ni Ni Th Ni Ni Th Ni Ni Th Ni Ni Th Ni Ni Th Ni Ni Th Ni Ni Th Ni Ni Th Ni", "substrate_atoms": 54, "positions_from_the_learned_potential_A": [[-3.4, 5.87, 7.62], [-5.1, 2.58, 7.9], [-5.11, 7.7, 8.2], [-6.81, 3.84, 9.53], [-3.4, 1.18, 9.73], [-5.11, 5.9, 10.12], [-5.11, 3.36, 11.6], [-3.4, 0.31, 12.03], [-3.4, 5.42, 12.15], [-5.1, 1.52, 13.63], [-5.11, 6.64, 13.78], [-3.39, 3.6, 14.16], [-3.39, 1.04, 15.68], [-5.11, 5.78, 16.06], [-5.09, 3.12, 16.16], [-6.85, 6.96, 17.59], [-3.43, 4.33, 17.95], [-5.11, 1.14, 18.05], [-10.21, 5.87, 7.62], [-1.7, 2.58, 7.9], [-1.7, 7.7, 8.2], [-3.4, 3.84, 9.53], [-10.22, 1.18, 9.73], [-1.7, 5.9, 10.12], [-1.7, 3.36, 11.6], [-10.22, 0.31, 12.03], [-10.22, 5.42, 12.15], [-1.71, 1.53, 13.64], [-1.7, 6.63, 13.8], [-0.02, 3.59, 14.16], [-0.02, 1.05, 15.67], [-1.7, 5.77, 16.12], [-1.72, 3.11, 16.25], [-3.45, 6.96, 17.72], [-10.17, 4.23, 17.91], [-1.74, 1.15, 18.21], [-6.81, 5.87, 7.62], [-8.51, 2.58, 7.9], [-8.51, 7.7, 8.2], [-10.22, 3.84, 9.53], [-6.81, 1.18, 9.73], [-8.51, 5.9, 10.12], [-8.51, 3.36, 11.6], [-6.81, 0.31, 12.03], [-6.81, 5.42, 12.15], [-8.53, 1.53, 13.63], [-8.52, 6.64, 13.77], [-6.8, 3.59, 14.13], [-6.81, 1.05, 15.63], [-8.53, 5.75, 16.03], [-8.51, 3.11, 16.15], [-10.16, 6.96, 17.66], [-6.81, 4.18, 17.85], [-8.51, 1.16, 17.99], [-9.01, 7.13, 30.76], [-7.12, 5.2, 30.78], [-0.01, 5.19, 30.34], [-6.91, 7.16, 28.76], [-9.84, 7.16, 28.06], [-7.68, 5.21, 27.69], [-9.26, 5.23, 25.96], [-7.12, 7.17, 25.49], [-10.1, 7.17, 25.02], [-1.67, 7.17, 23.41], [-9.69, 5.23, 22.93], [-7.82, 7.21, 22.22], [-8.37, 7.14, 19.77], [-6.92, 1.57, 20.5], [-9.88, 5.32, 19.87], [-3.9, 5.19, 30.76], [-2.01, 3.26, 30.78], [-5.12, 3.25, 30.34], [-1.8, 5.21, 28.76], [-4.73, 5.21, 28.06], [-2.57, 3.27, 27.69], [-4.15, 3.28, 25.96], [-2.02, 5.23, 25.49], [-4.99, 5.23, 25.02], [-6.7, 5.39, 23.41], [-4.52, 3.27, 22.81], [-2.65, 5.18, 22.36], [-3.85, 5.3, 20.1], [-1.58, 7.04, 20.58], [-5.06, 3.19, 19.16], [-9.01, 3.24, 30.76], [-7.12, 1.31, 30.78], [-0.01, 1.3, 30.34], [-6.91, 3.27, 28.76], [-9.84, 3.27, 28.06], [-7.68, 1.32, 27.69], [-9.26, 1.34, 25.96], [-7.12, 3.28, 25.49], [-10.1, 3.28, 25.02], [-1.6, 3.23, 23.32], [-9.7, 1.32, 22.87], [-7.61, 3.3, 22.68], [-9.24, 3.21, 20.84], [-6.86, 5.07, 20.57], [-10.08, 1.19, 19.74], [-3.9, 1.3, 30.76], [-2.01, 7.15, 30.78], [-5.12, 7.14, 30.34], [-1.8, 1.32, 28.76], [-4.73, 1.32, 28.06], [-2.57, 7.16, 27.69], [-4.15, 7.17, 25.96], [-2.02, 1.34, 25.49], [-4.99, 1.34, 25.02], [-6.67, 1.21, 23.37], [-4.57, 7.18, 22.69], [-2.65, 1.33, 22.24], [-3.64, 1.07, 19.94], [-1.82, 3.28, 20.3], [-5.41, 7.11, 19.71]], "relaxed_positions_A": [[-3.4, 5.87, 7.62], [-5.1, 2.58, 7.9], [-5.11, 7.7, 8.2], [-6.81, 3.84, 9.53], [-3.4, 1.18, 9.73], [-5.11, 5.9, 10.12], [-5.11, 3.36, 11.6], [-3.4, 0.31, 12.03], [-3.4, 5.42, 12.15], [-5.1, 1.52, 13.65], [-5.11, 6.63, 13.79], [-3.4, 3.58, 14.16], [-3.4, 1.04, 15.72], [-5.14, 5.77, 16.09], [-5.11, 3.11, 16.18], [-6.87, 6.99, 17.68], [-3.46, 4.32, 17.95], [-5.1, 1.14, 18.09], [-10.21, 5.87, 7.62], [-1.7, 2.58, 7.9], [-1.7, 7.7, 8.2], [-3.4, 3.84, 9.53], [-10.22, 1.18, 9.73], [-1.7, 5.9, 10.12], [-1.7, 3.36, 11.6], [-10.22, 0.31, 12.03], [-10.22, 5.42, 12.15], [-1.7, 1.52, 13.66], [-1.7, 6.63, 13.79], [-0.02, 3.58, 14.16], [-0.02, 1.06, 15.71], [-1.7, 5.75, 16.12], [-1.72, 3.1, 16.26], [-3.43, 6.94, 17.71], [-10.19, 4.28, 17.87], [-1.74, 1.16, 18.21], [-6.81, 5.87, 7.62], [-8.51, 2.58, 7.9], [-8.51, 7.7, 8.2], [-10.22, 3.84, 9.53], [-6.81, 1.18, 9.73], [-8.51, 5.9, 10.12], [-8.51, 3.36, 11.6], [-6.81, 0.31, 12.03], [-6.81, 5.42, 12.15], [-8.52, 1.53, 13.64], [-8.51, 6.63, 13.78], [-6.81, 3.58, 14.14], [-6.81, 1.05, 15.68], [-8.51, 5.75, 16.05], [-8.51, 3.1, 16.18], [-10.18, 6.95, 17.69], [-6.82, 4.17, 17.88], [-8.5, 1.17, 18.09], [-9.01, 7.11, 30.86], [-7.12, 5.18, 30.88], [-0.01, 5.17, 30.44], [-6.91, 7.13, 28.85], [-9.84, 7.13, 28.16], [-7.68, 5.19, 27.79], [-9.26, 5.2, 26.06], [-7.13, 7.15, 25.59], [-10.1, 7.15, 25.12], [-1.6, 7.13, 23.45], [-9.66, 5.18, 22.96], [-7.78, 7.21, 22.29], [-8.55, 7.13, 19.89], [-6.84, 1.48, 20.55], [-9.85, 5.22, 19.91], [-3.9, 5.16, 30.86], [-2.01, 3.23, 30.88], [-5.12, 3.22, 30.44], [-1.8, 5.19, 28.85], [-4.73, 5.19, 28.16], [-2.57, 3.24, 27.79], [-4.15, 3.26, 26.06], [-2.02, 5.2, 25.59], [-4.99, 5.2, 25.12], [-6.65, 5.37, 23.48], [-4.47, 3.23, 22.9], [-2.64, 5.15, 22.37], [-3.83, 5.19, 20.15], [-1.6, 7.03, 20.6], [-5.11, 3.17, 19.2], [-9.01, 3.22, 30.86], [-7.12, 1.29, 30.88], [-0.01, 1.28, 30.44], [-6.91, 3.24, 28.85], [-9.84, 3.24, 28.16], [-7.68, 1.3, 27.79], [-9.26, 1.31, 26.06], [-7.13, 3.26, 25.59], [-10.1, 3.26, 25.12], [-1.59, 3.23, 23.41], [-9.69, 1.32, 22.93], [-7.51, 3.3, 22.7], [-9.15, 3.15, 20.9], [-6.8, 5.18, 20.6], [-10.11, 1.24, 19.76], [-3.9, 1.27, 30.86], [-2.01, 7.12, 30.88], [-5.12, 7.11, 30.44], [-1.8, 1.3, 28.85], [-4.73, 1.3, 28.16], [-2.57, 7.13, 27.79], [-4.15, 7.15, 26.06], [-2.02, 1.31, 25.59], [-4.99, 1.31, 25.12], [-6.62, 1.22, 23.44], [-4.51, 7.18, 22.84], [-2.61, 1.32, 22.26], [-3.59, 1.11, 19.94], [-1.77, 3.3, 20.28], [-5.2, 7.07, 19.75]], "largest_force_eV_per_A": 0.045}, "notes_on_the_results": {"warnings": ["TaAs₂ has few states at its Fermi level, which its faces, strain or doping can therefore move, and it's calculated without spin–orbit coupling."]}, "run_times": ["structure search with the learned potential PET-MAD and D3 (114 atoms): 193 s on 16 vCPUs (AMD EPYC).", "r²SCAN+rVV10 relaxation of a slab in our DFT code, 3 runs (54 to 114 atoms): 74 to 371 s each on 16 vCPUs (AMD EPYC, Intel Xeon).", "r²SCAN+rVV10 single point of a slab in our DFT code (114 atoms): 344 s on 60 vCPUs (Intel Xeon).", "r²SCAN+rVV10 single point of a slab in our DFT code, 2 runs (54 to 60 atoms): 224 to 382 s each on 16 vCPUs (AMD EPYC)."]}